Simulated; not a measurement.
{"formula": "Sb4SiTe7", "space_group": "P-3m1", "property": "Bader charges", "method": {"name": "r²SCAN+rVV10, with Bader's analysis of the density", "program": "our DFT code", "known_error": "In our tests on over 100 crystals, our DFT code's and VASP's mean charges of an element differed by 0.01 e in the median, and by about 0.3 e at most, in perchlorates, where our DFT code's match a calculation with all the electrons."}, "notes": ["Sites are numbered by element in the order of the structure's list, and are given only where an element's atoms differ by 0.05 e or more.", "A Bader charge is not an oxidation state: in a salt it's usually smaller, and in an alloy it also counts how the atoms share the space.", "Our own script averages the atoms' charges, and gives any maximum of the density on a bond between two like atoms of a non-metal or metalloid to those atoms.", "The values leave out spin–orbit coupling.", "The remaining notes are on the crystal's structure and ground state.", "Without spin–orbit coupling, a narrow gap in r²SCAN+rVV10 of a compound of Sb, Te, Hg or Tl can be too wide as well as too narrow.", "With spin–orbit coupling a gap in r²SCAN+rVV10 is usually too narrow, so it needn't be nearer the real one than the gap without."], "values": {"mean_charges_e": {"Sb": 0.58, "Si": 0.44, "Te": -0.4}, "charges_of_unlike_sites_e": {"Te1": -0.5, "Te2": -0.34, "Te3": -0.35, "Te4": -0.45}, "mean_basin_volumes_Å3": {"Sb": 25.7, "Si": 18.9, "Te": 36.2}}, "structure": {"cell": {"a": 4.247, "c": 24.018}, "sites": [["Sb", "2d", "1/3", "2/3", 0.1505], ["Sb", "2d", "1/3", "2/3", 0.417], ["Si", "1a", 0, 0, 0], ["Te", "1b", 0, 0, 0.5], ["Te", "2c", 0, 0, 0.222], ["Te", "2d", "1/3", "2/3", 0.6544], ["Te", "2d", "1/3", "2/3", 0.9339]], "relaxed_in": "r²SCAN+rVV10", "starting_structure": "a calculated one from the Alexandria database"}, "ground_state": {"method": "r²SCAN+rVV10", "program": "our DFT code", "energy_above_hull_meV_per_atom": 62, "magnetic_order": "none"}, "run_times": {"this_property": ["Our DFT code, r²SCAN+rVV10 single point with Bader charges (12 atoms, 144 k-points): 38 s on 4 vCPUs (AMD EPYC)."]}}